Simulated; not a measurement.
{"series": "Ni(tmeda)(CH3)Cl* → Ni(tmeda)Cl* + CH3* (tmeda is tetramethylethylenediamine, C6H16N2), on the clean faces of conductors", "what_changes": "the face", "about": "These values are gathered from the members' own records, and the series may have further members that aren't given here. A pair of members is compared in the methods that have both. The methods disagree on it if two put it in opposite orders, each by more than any stated margin, and it's otherwise too close to tell if one is within that margin. Signs are counted likewise. A percentage is null where the mean size is within the margin. Agreement between methods doesn't show that they're right.", "quantities": [{"quantity": "the reaction's energy, in eV", "methods_and_checks": ["Plane-wave PAW DFT. rev-vdW-DF2 made the structures and vibrations, from starts that learned potentials proposed, and r²SCAN+rVV10, optB88-vdW and RPBE are single points on those structures. optB88-vdW is close kin to rev-vdW-DF2, so their agreement shows little, and RPBE has no dispersion, so it binds large fragments too weakly. A star marks what is adsorbed. Each fragment is alone in its cell on a clean face, where a film that grows is crowded and rough. Energies are electronic, with no zero-point energy unless they say so. Against 9 binding energies of H, O and small molecules on Ru, Rh and Ir, derived from measurements, the mean absolute error was 0.33 eV (29% of the mean size) in rev-vdW-DF2, 0.49 (43%) in r²SCAN+rVV10, 0.33 (29%) in optB88-vdW and 0.29 (25%) in RPBE. In rev-vdW-DF2, all of them were too strong. RPBE's error is mostly that of NH₃ and two alkanes, which it binds too weakly or not at all. In rev-vdW-DF2, 7 differences between them of over 0.2 eV (0.61 on average) were 25% off, and 100% had the right sign. So rev-vdW-DF2 missed our pass mark (0.2 eV and 25%, with differences under 50% off and 85% right in sign). Trends between faces are barely tested. No measured case had a halogen, a precursor or a large ligand, or was on Mo or a compound. In all 26 whole reactions that were checked against tabulated enthalpies (of metal halides, carbonyls and RuO₄), all four methods put the way from the gaseous precursor to the film too far uphill, by a mean 1.6 to 1.9 eV a molecule (47% to 57% of the mean size). Their spread doesn't show this error, and how it's shared among the steps is unknown."], "members": [{"member": "Ni(111)", "rev-vdW-DF2": -0.91, "r²SCAN+rVV10": -0.97, "optB88-vdW": -0.94, "RPBE": -0.95}, {"member": "NiAl(100)", "rev-vdW-DF2": -1.35, "r²SCAN+rVV10": -1.38, "optB88-vdW": -1.34, "RPBE": -1.07}, {"member": "NiAl(110)", "note": "Ni(tmeda)(CH3)Cl* is 0.14 eV higher in rev-vdW-DF2 in the lowest pose found with no bond past the usual limit.", "rev-vdW-DF2": -0.72, "r²SCAN+rVV10": -0.82, "optB88-vdW": -0.62, "RPBE": -0.35}, {"member": "Ni₂Al₃(10-11)", "rev-vdW-DF2": -0.82, "r²SCAN+rVV10": -0.84, "optB88-vdW": -0.83, "RPBE": -1.04}], "agreement": {"margin": 0.05, "all methods but RPBE": {"on_each_member's_sign": {"agree": 4, "disagree": 0}, "on_each_pair's_order": {"agree": 5, "disagree": 0, "too_close_to_tell": 1}}, "all methods": {"on_each_member's_sign": {"agree": 4, "disagree": 0}, "on_each_pair's_order": {"agree": 3, "disagree": 1, "too_close_to_tell": 2}}, "r²SCAN+rVV10 against rev-vdW-DF2": {"on_each_member's_sign": {"agree": 4, "disagree": 0}, "on_each_pair's_order": {"agree": 5, "disagree": 0, "too_close_to_tell": 1}, "mean_difference": -0.0525, "mean_absolute_difference_as_percent_of_the_mean_size": 5.5, "mean_absolute_difference_in_changes_between_members_as_percent_of_their_mean_size": 13.6}, "optB88-vdW against rev-vdW-DF2": {"on_each_member's_sign": {"agree": 4, "disagree": 0}, "on_each_pair's_order": {"agree": 6, "disagree": 0}, "mean_difference": 0.0175, "mean_absolute_difference_as_percent_of_the_mean_size": 3.9, "mean_absolute_difference_in_changes_between_members_as_percent_of_their_mean_size": 20.7}, "RPBE against rev-vdW-DF2": {"on_each_member's_sign": {"agree": 4, "disagree": 0}, "on_each_pair's_order": {"agree": 4, "disagree": 1, "too_close_to_tell": 1}, "mean_difference": 0.0975, "mean_absolute_difference_as_percent_of_the_mean_size": 23.9, "mean_absolute_difference_in_changes_between_members_as_percent_of_their_mean_size": 105.6}}}, {"quantity": "the barrier, as the rise from the reactants to the highest of them, the top and the products, in eV", "methods_and_checks": ["Plane-wave PAW DFT. rev-vdW-DF2 made the structures and vibrations, from starts that learned potentials proposed, and r²SCAN+rVV10, optB88-vdW and RPBE are single points on those structures. optB88-vdW is close kin to rev-vdW-DF2, so their agreement shows little, and RPBE has no dispersion, so it binds large fragments too weakly. A star marks what is adsorbed. Each fragment is alone in its cell on a clean face, where a film that grows is crowded and rough. Energies are electronic, with no zero-point energy unless they say so. Against 15 barriers of small molecules on Ru, Rh, Ir and NiAl, derived from measurements (three are those of functionals that match molecular beams, one of them RPBE), the mean absolute error was 0.41 eV (46% of the mean size) in rev-vdW-DF2, 0.50 (55%) in r²SCAN+rVV10, 0.35 (39%) in optB88-vdW and 0.16 (18%) in RPBE. On average rev-vdW-DF2 put the 7 from the gas 0.56 eV (77%) too low, the 5 splittings on the surface 0.29 eV (31%) too low and the 3 recombinations 0.28 eV (22%) too high. In rev-vdW-DF2, 29 differences between them of over 0.2 eV (0.87 on average) were 58% off, and 86% had the right sign. So rev-vdW-DF2 missed our pass mark (0.2 eV and 25%, with differences under 50% off and 85% right in sign). RPBE met it. Trends between faces are barely tested. No measured case had a halogen, a precursor or a large ligand, or was on Mo or a silicide. In all 26 whole reactions that were checked against tabulated enthalpies (of metal halides, carbonyls and RuO₄), all four methods put the way from the gaseous precursor to the film too far uphill, by a mean 1.6 to 1.9 eV a molecule (47% to 57% of the mean size). Their spread doesn't show this error, and how it's shared among the steps is unknown."], "members": [{"member": "Ni(111)", "note": "The saddle's mode hardly changes the reacting Ni–C distance, so it's mainly another motion, such as a turn, a slide or an approach to the slab. Further bonds part past its top. ", "rev-vdW-DF2": 0.67, "r²SCAN+rVV10": 0.83, "optB88-vdW": 0.65, "RPBE": 0.69}, {"member": "NiAl(100)", "note": "The Ni–C distance is already 2.43 Å in the minimum before this saddle, as such a bond is stretched in the reactant too. On a rigid slab the saddle has no imaginary mode, so its lowest one is left out of the rates.", "rev-vdW-DF2": 0.32, "r²SCAN+rVV10": 0.36, "optB88-vdW": 0.32, "RPBE": 0.31}, {"member": "NiAl(110)", "note": "Ni(tmeda)(CH3)Cl* is 0.14 eV higher in rev-vdW-DF2 in the lowest pose found with no bond past the usual limit. On a rigid slab the saddle has no imaginary mode, so its lowest one is left out of the rates.", "rev-vdW-DF2": 0.14, "r²SCAN+rVV10": 0.17, "optB88-vdW": 0.18, "RPBE": 0.25}, {"member": "Ni₂Al₃(10-11)", "note": "The Ni–C distance is already 2.46 Å in the minimum before this saddle, as such a bond is stretched in the reactant too. ", "rev-vdW-DF2": 0.32, "r²SCAN+rVV10": 0.37, "optB88-vdW": 0.33, "RPBE": 0.26}], "agreement": {"margin": 0.05, "all methods but RPBE": {"on_each_member's_sign": {"agree": 4, "disagree": 0}, "on_each_pair's_order": {"agree": 5, "disagree": 0, "too_close_to_tell": 1}}, "all methods": {"on_each_member's_sign": {"agree": 4, "disagree": 0}, "on_each_pair's_order": {"agree": 4, "disagree": 0, "too_close_to_tell": 2}}, "r²SCAN+rVV10 against rev-vdW-DF2": {"on_each_member's_sign": {"agree": 4, "disagree": 0}, "on_each_pair's_order": {"agree": 5, "disagree": 0, "too_close_to_tell": 1}, "mean_difference": 0.07, "mean_absolute_difference_as_percent_of_the_mean_size": 19.3, "mean_absolute_difference_in_changes_between_members_as_percent_of_their_mean_size": 25.2}, "optB88-vdW against rev-vdW-DF2": {"on_each_member's_sign": {"agree": 4, "disagree": 0}, "on_each_pair's_order": {"agree": 5, "disagree": 0, "too_close_to_tell": 1}, "mean_difference": 0.0075, "mean_absolute_difference_as_percent_of_the_mean_size": 4.8, "mean_absolute_difference_in_changes_between_members_as_percent_of_their_mean_size": 11.9}, "RPBE against rev-vdW-DF2": {"on_each_member's_sign": {"agree": 4, "disagree": 0}, "on_each_pair's_order": {"agree": 4, "disagree": 0, "too_close_to_tell": 2}, "mean_difference": 0.015, "mean_absolute_difference_as_percent_of_the_mean_size": 13.8, "mean_absolute_difference_in_changes_between_members_as_percent_of_their_mean_size": 34.0}}}]}